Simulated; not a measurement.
{"formula": "Tl2U3HfO12", "space_group": "R-3m", "property": "electric field gradients and quadrupole couplings", "method": {"name": "r²SCAN", "program": "dft", "known_error": "In our tests on 74 crystals, 83 quadrupole couplings of various elements lay typically 10% from the measured ones, and within 25% four times in five, though small ones can be far off."}, "notes": ["The gradients are for atoms at rest. Vzz is the tensor's principal value of largest size. A coupling is the size of eQVzz/h, for the isotope's tabulated quadrupole moment Q (Stone, IAEA, INDC(NDS)-0833, 2021). A site's number counts its element's sites in the structure's order. The gradients are calculated with harder PAW data than usual, which can change the gradients at elements other than U by about a tenth.", "Spin–orbit coupling is left out, which can move the gradients at and beside Tl, U and Hf. In our tests it moved some heavy elements' by next to nothing, and Bi's in Bi₂Se₃ by over half.", "The remaining notes are on the crystal's structure and ground state.", "Where empty 5f levels set the gap, that in r²SCAN can be far narrower than a hybrid functional's, and we haven't tested it against measurement.", "With spin–orbit coupling a gap in r²SCAN is usually too narrow, so it needn't be nearer the real one than the gap without."], "values": {"sites": {"Tl": {"Vzz_1e21_V_per_m2": -6.34, "asymmetry": 0.0}, "U": {"Vzz_1e21_V_per_m2": -22.7, "asymmetry": 0.09, "Vzz_axis": "at 73° to its shortest bond (to O)"}, "Hf": {"Vzz_1e21_V_per_m2": 1.4, "asymmetry": 0.0, "isotope": "177Hf", "quadrupole_coupling_size_MHz": 114, "highest_NQR_line_MHz": 24.5}, "O1": {"Vzz_1e21_V_per_m2": 2.01, "asymmetry": 0.28, "isotope": "17O", "quadrupole_coupling_size_MHz": 1.24, "highest_NQR_line_MHz": 0.367}, "O2": {"Vzz_1e21_V_per_m2": 1.86, "asymmetry": 0.69, "isotope": "17O", "quadrupole_coupling_size_MHz": 1.15, "highest_NQR_line_MHz": 0.321}}}, "structure": {"cell": {"a": 7.957, "c": 18.534}, "sites": [["Tl", "6c", 0, 0, 0.3277], ["U", "9d", 0.5, 0, 0.5], ["Hf", "3a", 0, 0, 0], ["O", "18h", 0.121, 0.879, 0.1944], ["O", "18h", 0.1241, 0.8759, 0.9366]], "relaxed_in": "r²SCAN", "starting_structure": "a calculated one from the Alexandria database"}, "ground_state": {"method": "r²SCAN", "program": "dft", "energy_above_hull_meV_per_atom": 55, "magnetic_order": "none"}, "notes_on_the_results": {"notes": ["Among the atoms of U, Vzz lies along 3 different directions."]}, "run_times": {"this_property": ["r²SCAN single point with electric field gradients (18 atoms, 5×5×5 k-mesh, 800 eV cutoff): 4.3 min on 4 vCPUs (Intel Xeon)."]}}